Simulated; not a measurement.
{"formula": "La2Pd3Al9", "space_group": "C2/c", "property": "Bader charges", "method": {"name": "r²SCAN, with Bader's analysis of the density", "program": "our DFT code", "known_error": "In our tests on over 100 crystals, our DFT code's and VASP's mean charges of an element differed by 0.01 e in the median, and by about 0.3 e at most, in perchlorates, where our DFT code's match a calculation with all the electrons."}, "notes": ["Sites are numbered by element in the order of the structure's list, and are given only where an element's atoms differ by 0.05 e or more.", "A Bader charge is not an oxidation state: in a salt it's usually smaller, and in an alloy it also counts how the atoms share the space.", "Our own script averages the atoms' charges, and gives any maximum of the density on a bond between two like atoms of a non-metal or metalloid to those atoms.", "Electrons between the atoms, as in an electride, count as an atom's unless the density has a maximum there."], "structure": {"cell": {"a": 13.483, "b": 7.732, "c": 10.634, "beta": 114.77}, "sites": [["La", "8f", 0.1692, 0.0844, 0.2504], ["Pd", "4c", 0.25, 0.25, 0], ["Pd", "8f", 0.085, 0.2434, 0.5002], ["Al", "4e", 0, 0.3775, 0.25], ["Al", "8f", 0.0594, 0.0889, 0.9277], ["Al", "8f", 0.0978, 0.4164, 0.0469], ["Al", "8f", 0.1006, 0.3192, 0.7473], ["Al", "8f", 0.2226, 0.4201, 0.4294]], "relaxed_in": "r²SCAN", "starting_structure": "a calculated one from the Alexandria database"}, "values": {"mean_charges_e": {"La": 1.15, "Pd": -2.96, "Al": 0.73}, "charges_of_unlike_sites_e": {"Pd1": -2.92, "Pd2": -2.98, "Al1": 0.51, "Al2": 0.82, "Al3": 0.94, "Al4": 0.52, "Al5": 0.75}, "mean_basin_volumes_Å3": {"La": 22.0, "Pd": 29.4, "Al": 13.3}}, "ground_state": {"method": "r²SCAN", "program": "our DFT code", "energy_above_hull_meV_per_atom": 21, "magnetic_order": "none"}, "run_times": {"this_property": ["Our DFT code, r²SCAN single point with Bader charges (28 atoms, 200 k-points): 50 s on 16 vCPUs (AMD EPYC)."]}}